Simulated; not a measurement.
{"material": "GaN with B on 8.33% of the cation sites, as a (0001) film at +3% biaxial strain", "wanted": "its permittivity, stiffness and piezoelectric constants", "series": ["GaN with 4 X on cation sites, in a cell of 48 formula units, as a film at +3% strain: the element X changes", "Wurtzites with 4 B on cation sites, in a cell of 48 formula units, as a film at +3% strain: the host changes", "GaN with n B on cation sites, in a cell of 48 formula units, as a film at +3% strain: the number n changes", "GaN with 4 B on cation sites, in a cell of 48 formula units, as a film: the strain changes"], "method": "Plane-wave PAW DFT in our DFT code, at 0 K, in a neutral periodic cell of 48 formula units, Ga44B4N48, with a smooth cutoff centred at 570 eV (510 in HSE06). Structures were searched with the learned potential PET-MAD, and relaxed on the forces of r²SCAN+rVV10. The cations are in one fixed quasi-random arrangement. The film is a bulk cell with no surfaces, whose plane is held at this strain from the same composition's stress-free wurtzite phase (positive is tensile). Its height is free. Values in r²SCAN, PBEsol and LDA are each relaxed again in that functional, on its own lattice. Gaps are between the last filled and the first empty level on four k-points that include Γ, after a search for lower electronic states, and HSE06's are on the r²SCAN+rVV10 structures. Optical permittivities and Born charges are by perturbation theory, on k-points that our DFT code refines. The ions' harmonic response, the stiffness and the Berry phases are by finite differences on a shifted 2×2×2 k-mesh.", "definitions": "Permittivities are relative and at fixed strain, stiffnesses are at fixed field, and piezoelectric constants are the proper ones. All are those of one domain, with no part from moving walls, hopping defects or a change of phase. Axis 3 is c, from a cation to the anion that it bonds along c, and the tensors are averaged about it. d33f = e33/C33 and e31f = e31 − e33·C13/C33 are a clamped film's, kt² = e33²/(e33² + ε₀·ε33·C33), and the sound speed is the longitudinal one at open circuit. Stiffnesses are the slopes of the stress in the strained state, and C13 is that of σ3. The effective polar frequency is that at which one vibration with all the Born charges' strength would give the ions' part of the permittivity. The shifts are means along axis 3, for a field or a strain along it, and linearity is tested only there. Coordinations are Hoppe's effective ones.", "known_errors": ["Mean errors of r²SCAN+rVV10 against measurements at room temperature, with marks that were set beforehand: undoped wurtzites' stiffness, 5% on 15 values (mark 10%); undoped wurtzites' piezoelectric constants, 17% on 6 values (mark 20%); undoped wurtzites' static permittivity, 8% on 5 values (mark 15%); d33 in wurtzite alloys other than AlScN, 57% on 4 values (mark 30%), which misses; their gain in d33, 37% on 6 changes with doping (mark 50%); wurtzites' optical permittivity, 12% on 11 values (mark 10%) and 37% on 5 changes with doping (mark 50%), which misses.", "For GaN alone, the sizes were off by these amounts: static permittivity +0 to +1% (2 values); stiffness −2 to +5% (5 values); optical permittivity +1% (1 value).", "Most alloys' measured values are films' or resonators', and laboratories differ by up to about half, so that error may not all be the method's. Strained films, GaN's piezoelectric constants and hosts other than AlN, GaN and ZnO weren't checked against measurements.", "Against denser k-meshes, in three alloys, the semilocal permittivities, stiffnesses and e33 moved by 0.2% at most, and the shears' e by under 2%.", "In 8 polar cells VASP, along our DFT code's patterns of shifts, differed on average by 12.6% in the ions' part of ε33, 1.2% in e33 and 0.3% in C33.", "In 12 nitride alloys, the standard deviation between two or three quasi-random arrangements was 0 to 8% in e33, 1 to 12% in d33f and 0 to 5% in ε33."], "phases": {"wurtzite": {"static_permittivity_33": {"r²SCAN+rVV10": 11.13, "r²SCAN": 11.21, "PBEsol": 11.75, "LDA": 11.23}, "static_permittivity_11": {"r²SCAN+rVV10": 11.0, "r²SCAN": 11.14, "PBEsol": 11.49, "LDA": 10.99}, "optical_permittivity_33": {"r²SCAN+rVV10": 5.57, "r²SCAN": 5.57, "PBEsol": 6.08, "LDA": 5.86}, "optical_permittivity_11": {"r²SCAN+rVV10": 5.66, "r²SCAN": 5.65, "PBEsol": 6.15, "LDA": 5.93}, "e33_C_per_m2": {"r²SCAN+rVV10": 1.09, "r²SCAN": 1.03, "PBEsol": 1.07, "LDA": 1.12}, "e31_C_per_m2": {"r²SCAN+rVV10": -0.09, "r²SCAN": -0.05, "PBEsol": -0.11, "LDA": -0.15}, "e15_C_per_m2": {"r²SCAN+rVV10": -0.03, "r²SCAN": 0.01, "PBEsol": -0.06, "LDA": -0.1}, "d33f_pm_per_V": {"r²SCAN+rVV10": 3.01, "r²SCAN": 2.86, "PBEsol": 3.12, "LDA": 3.06}, "e31f_C_per_m2": {"r²SCAN+rVV10": -0.37, "r²SCAN": -0.3, "PBEsol": -0.38, "LDA": -0.43}, "thickness_coupling_kt2_percent": {"r²SCAN+rVV10": 3.2, "r²SCAN": 2.9, "PBEsol": 3.1, "LDA": 3.3}, "C33_GPa": {"r²SCAN+rVV10": 362, "r²SCAN": 359, "PBEsol": 343, "LDA": 367}, "C11_GPa": {"r²SCAN+rVV10": 323, "r²SCAN": 318, "PBEsol": 306, "LDA": 327}, "C12_GPa": {"r²SCAN+rVV10": 93, "r²SCAN": 89, "PBEsol": 86, "LDA": 94}, "C13_GPa": {"r²SCAN+rVV10": 91, "r²SCAN": 88, "PBEsol": 86, "LDA": 92}, "C44_GPa": {"r²SCAN+rVV10": 106, "r²SCAN": 105, "PBEsol": 100, "LDA": 106}, "sound_speed_along_c_km_per_s": {"r²SCAN+rVV10": 8.02, "r²SCAN": 8.0, "PBEsol": 7.83, "LDA": 8.0}, "gap_eV": {"r²SCAN+rVV10": 2.22, "r²SCAN": 2.22, "PBEsol": 1.77, "LDA": 2.01, "HSE06": 3.11}, "lattice_constants_A": {"r²SCAN+rVV10": [3.219, 5.019], "r²SCAN": [3.226, 5.031], "PBEsol": [3.224, 5.028], "LDA": [3.194, 4.985]}, "what_explains_them_in_r²SCAN+rVV10": {"c_over_a": 1.559, "mean_u": 0.3832, "least_and_most_buckling_of_a_column_A": [0.53, 0.74], "volume_per_cation_site_A3": 22.52, "density_g_per_cm3": 5.813, "by_element": {"Ga": {"coordination": 4.0, "bond_A": 1.968, "bader_charge_e": 1.65, "born_charge_11_33_e": [2.67, 2.79], "shift_against_N_pm_per_MV_per_cm": 0.25, "shift_against_N_pm_per_percent_of_strain": 1.01}, "B": {"coordination": 3.9, "bond_A": 1.674, "bader_charge_e": 2.17, "born_charge_11_33_e": [2.44, 2.36], "shift_against_N_pm_per_MV_per_cm": 0.22, "shift_against_N_pm_per_percent_of_strain": -0.07}, "N": {"coordination": 3.7, "bond_A": 1.917, "bader_charge_e": -1.69, "born_charge_11_33_e": [-2.65, -2.75]}}, "mean_stress_in_the_plane_GPa": 12.6, "effective_polar_frequency_11_33_per_cm": [513, 521], "ions'_part_of_the_permittivity_33": {"linear": 5.55, "between fields of ±1 MV/cm": 5.56}, "with_the_ions_clamped": {"e33_C_per_m2": -0.75, "C33_GPa": 444}, "ions'_part_of_e33_C_per_m2": {"linear": 1.84, "between strains of ±0.5%": 1.84}}}}, "changes": {"from": "GaN with B on 8.33% of the cation sites, as a (0001) film at 0% biaxial strain", "the wurtzite phase's static permittivity along c": {"r²SCAN+rVV10": 0.21, "r²SCAN": 0.17, "PBEsol": 0.31, "LDA": 0.3, "methods_agree_on_the_sign": "yes"}, "the wurtzite phase's e33, in C/m²": {"r²SCAN+rVV10": 0.49, "r²SCAN": 0.52, "PBEsol": 0.45, "LDA": 0.43, "methods_agree_on_the_sign": "yes"}, "the wurtzite phase's d33 with its plane clamped, in pm/V": {"r²SCAN+rVV10": 1.58, "r²SCAN": 1.61, "PBEsol": 1.57, "LDA": 1.45, "methods_agree_on_the_sign": "yes"}, "the wurtzite phase's thickness coupling kt², in %": {"r²SCAN+rVV10": 2.3, "r²SCAN": 2.2, "PBEsol": 2.2, "LDA": 2.2, "methods_agree_on_the_sign": "yes"}, "the wurtzite phase's C33, in GPa": {"r²SCAN+rVV10": -55, "r²SCAN": -51, "PBEsol": -54, "LDA": -59, "methods_agree_on_the_sign": "yes"}}, "r²SCAN+rVV10_structure_of_the_wurtzite_phase": {"cell_A": [[9.656, 0.0, 0.0], [0.0, 11.15, 0.0], [0.0, 0.0, 10.039]], "fractional_positions": {"Ga": "0.0008 0.9975 0.0007; 0.1686 0.2500 0.0003; 0.9990 0.1670 0.2497; 0.1741 0.4178 0.2561; 0.0063 0.0009 0.5001; 0.1743 0.2471 0.4997; 0.9999 0.1659 0.7513; 0.1743 0.4161 0.7425; 0.0016 0.4995 0.0001; 0.1695 0.7503 0.9999; 0.9959 0.6664 0.2499; 0.1733 0.9179 0.2569; 0.0079 0.5024 0.5011; 0.1757 0.7467 0.5006; 0.9987 0.6673 0.7510; 0.1712 0.9167 0.7429; 0.3344 0.9996 0.9977; 0.4983 0.2553 0.9929; 0.3374 0.1624 0.2548; 0.4969 0.4250 0.2533; 0.4929 0.2549 0.5048; 0.3362 0.1701 0.7440; 0.3351 0.4989 0.9899; 0.5025 0.7481 0.0054; 0.3389 0.6586 0.2553; 0.4993 0.9141 0.2561; 0.4951 0.7468 0.4932; 0.3391 0.6588 0.7432; 0.4975 0.9162 0.7431; 0.6641 0.0002 0.9997; 0.8326 0.2517 0.0012; 0.6644 0.1705 0.2498; 0.8296 0.4253 0.2515; 0.6582 0.0039 0.5005; 0.8332 0.2529 0.5001; 0.6640 0.1739 0.7504; 0.8265 0.4174 0.7497; 0.6613 0.5036 0.9993; 0.8271 0.7470 0.0059; 0.8272 0.9123 0.2514; 0.6539 0.5018 0.4988; 0.8296 0.7489 0.4940; 0.6604 0.6613 0.7481; 0.8301 0.9149 0.7493", "B": "0.3354 0.9989 0.5052; 0.5018 0.4161 0.7459; 0.3413 0.4938 0.5071; 0.6640 0.6669 0.2552", "N": "0.9997 0.9954 0.1958; 0.1701 0.2491 0.1959; 0.0018 0.1696 0.4423; 0.1939 0.4243 0.4533; 0.9992 0.9979 0.6926; 0.1661 0.2485 0.6912; 0.9998 0.1663 0.9451; 0.1672 0.4161 0.9366; 0.0037 0.4987 0.1950; 0.1708 0.7498 0.1962; 0.0031 0.6705 0.4420; 0.1929 0.9252 0.4521; 0.9994 0.4998 0.6933; 0.1696 0.7464 0.6927; 0.9986 0.6683 0.9460; 0.1686 0.9169 0.9374; 0.3369 0.9980 0.1885; 0.4993 0.2575 0.1898; 0.3367 0.1435 0.4508; 0.4744 0.4254 0.4461; 0.3358 0.0029 0.6669; 0.5003 0.2747 0.6982; 0.3342 0.1656 0.9374; 0.4989 0.4190 0.9110; 0.3339 0.4990 0.1817; 0.5206 0.7391 0.2036; 0.3349 0.6392 0.4512; 0.4758 0.9251 0.4503; 0.3540 0.4887 0.6746; 0.5010 0.7492 0.6852; 0.3358 0.6666 0.9384; 0.4990 0.9143 0.9385; 0.6635 0.0014 0.1945; 0.8316 0.2551 0.1942; 0.6619 0.1729 0.4437; 0.8313 0.4218 0.4452; 0.6641 0.0047 0.6930; 0.8340 0.2509 0.6929; 0.6656 0.1680 0.9431; 0.8302 0.4193 0.9441; 0.6625 0.5230 0.1988; 0.8085 0.7377 0.2013; 0.6634 0.6674 0.4174; 0.8312 0.9192 0.4440; 0.6423 0.4887 0.6943; 0.8279 0.7455 0.6881; 0.6647 0.6668 0.9382; 0.8318 0.9145 0.9443"}}, "run_times": ["one phase's search with PET-MAD, and its r²SCAN+rVV10 relaxations in our DFT code (96 atoms): 140 s on 4 vCPUs (AMD EPYC).", "one phase's search with PET-MAD, and its r²SCAN+rVV10 relaxations in our DFT code (96 atoms): 143 s on 8 vCPUs (Intel Xeon).", "one phase's r²SCAN+rVV10 relaxations in our DFT code as a clamped film, with starts and steps from PET-MAD (96 atoms): 129 s on 8 vCPUs (AMD EPYC).", "r²SCAN+rVV10 relaxations and responses to fields and strains, for 1 phase, in our DFT code (96 atoms): 120 s on one H200.", "the phases relaxed again in r²SCAN, in our DFT code, with steps from PET-MAD (96 atoms): 84 s on 8 vCPUs (AMD EPYC).", "r²SCAN relaxations and responses to fields and strains, for 1 phase, in our DFT code (96 atoms): 80 s on one H200.", "the phases relaxed again in PBEsol, in our DFT code, with steps from PET-MAD (96 atoms): 85 s on 8 vCPUs (AMD EPYC).", "PBEsol relaxations and responses to fields and strains, for 1 phase, in our DFT code (96 atoms): 79 s on one H200.", "the phases relaxed again in LDA, in our DFT code, with steps from PET-MAD (96 atoms): 83 s on 8 vCPUs (AMD EPYC).", "LDA relaxations and responses to fields and strains, for 1 phase, in our DFT code (96 atoms): 61 s on one H200.", "HSE06 single points in our DFT code, with a search for lower electronic states (96 atoms): 14 s on one H200."]}